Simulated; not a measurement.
{"formula": "CuAu6Zn2", "space_group": "C2/m", "property": "plasma frequency and Fermi velocity", "method": {"name": "r²SCAN", "program": "The DFT code and BoltzTraP2 26.3.1", "known_error": "In our tests on 28 metals, its plasma frequencies missed the measured ones by 13% in the median and were mostly too high, most of all in the magnets Fe and FeSn, at 1.7 and 2.6 times the measured."}, "notes": ["BoltzTraP2 interpolated the bands from 2896 irreducible k-points. The sums over the Fermi surface are at 300 K, without spin–orbit coupling. The plasma frequency is Drude's, unscreened. All electrons are taken to have one mean free path λ, which isn't calculated. Correlations that make electrons heavier are left out."], "structure": {"cell": {"a": 8.766, "b": 4.083, "c": 8.447, "beta": 106.21}, "sites": [["Cu", "2a", 0, 0, 0], ["Au", "4i", -0.0006, 0, 0.3134], ["Au", "4i", 0.3329, 0, 0.4393], ["Au", "4i", 0.3438, 0, 0.0912], ["Zn", "4i", 0.3272, 0, 0.7709]], "relaxed_in": "r²SCAN", "starting_structure": "a calculated one from the Alexandria database"}, "values": {"plasma_frequency_eV": 7.52, "rms_fermi_velocity_1e5_m_per_s": 12.1, "resistivity_times_mean_free_path_1e-16_ohm_m2": 10.9, "lowest_plasma_frequency_eV": 6.8, "highest_plasma_frequency_eV": 8.11, "resistivity_times_mean_free_path_along_best_axis_1e-16_ohm_m2": 9.35, "resistivity_times_mean_free_path_along_worst_axis_1e-16_ohm_m2": 13.2}, "ground_state": {"method": "r²SCAN", "program": "dft", "energy_above_hull_meV_per_atom": 11, "magnetic_order": "none"}, "notes_on_the_results": {"notes": ["The plasma frequency is 8.11 eV at 3° from a, 7.60 along b and 6.80 at 3° from the normal to the ab plane, with a root mean square of 7.52. On their own k-mesh, these sums have 0.24 states per eV and atom at the Fermi level.", "The resistivity times λ is 9.35 × 10⁻¹⁶ Ω m² at 6° from a, 10.7 along b and 13.2 at 6° from the normal to the ab plane, with a harmonic mean of 10.9.", "The remaining notes are on the crystal's structure and ground state.", "Another structure of this formula, one from Alexandria in space group P4_2/mnm, lies 8 meV per atom below the crystal."]}, "run_times": {"this_property": ["r²SCAN single point with band energies, 10 runs (9 atoms, 300 k-points): from 21 s (bands at 164 k-points) to 48 s (bands at 320 k-points) on 16 vCPUs (Intel Xeon), summing to 5.8 min.", "BoltzTraP2, band interpolation and Boltzmann transport, 4 runs (9 atoms, 5 bands): from 13 s (164 irreducible k-points) to 60 s (2,896 irreducible k-points) on 4 vCPUs (AMD EPYC), summing to 1.8 min.", "Together these used 99 vCPU-minutes."]}}